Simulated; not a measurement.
{"formula": "CaAu3In3", "space_group": "Pmmn", "property": "Bader charges", "method": {"name": "r²SCAN, with Bader's analysis of the density", "program": "our DFT code", "known_error": "In our tests on over 100 crystals, our DFT code's and VASP's mean charges of an element differed by 0.01 e in the median, and by about 0.3 e at most, in perchlorates, where our DFT code's match a calculation with all the electrons."}, "notes": ["Sites are numbered by element in the order of the structure's list, and are given only where an element's atoms differ by 0.05 e or more.", "A Bader charge is not an oxidation state: in a salt it's usually smaller, and in an alloy it also counts how the atoms share the space.", "Our own script averages the atoms' charges, and gives any maximum of the density on a bond between two like atoms of a non-metal or metalloid to those atoms.", "Electrons between the atoms, as in an electride, count as an atom's unless the density has a maximum there.", "The values leave out spin–orbit coupling."], "values": {"mean_charges_e": {"Ca": 1.48, "Au": -1.01, "In": 0.51}, "charges_of_unlike_sites_e": {"Au1": -1.18, "Au2": -0.92, "In1": 0.71, "In2": 0.42}, "mean_basin_volumes_Å3": {"Ca": 15.5, "Au": 27.1, "In": 21.1}}, "structure": {"origin_choice": 2, "cell": {"a": 4.5, "b": 7.743, "c": 9.19}, "sites": [["Ca", "2a", 0.25, 0.25, 0.2142], ["Au", "2b", 0.25, 0.75, 0.4493], ["Au", "4e", 0.25, 0.0113, 0.9079], ["In", "2b", 0.25, 0.75, 0.1333], ["In", "4e", 0.25, 0.048, 0.616]], "relaxed_in": "r²SCAN", "starting_structure": "a calculated one, made by putting other elements into a structure from the Materials Project or the Crystallography Open Database and relaxing it with the learned potential PET-OMat"}, "ground_state": {"method": "r²SCAN", "program": "our DFT code", "energy_above_hull_meV_per_atom": 9, "magnetic_order": "none"}, "run_times": {"this_property": ["Our DFT code, r²SCAN single point with Bader charges (14 atoms, 280 k-points): 20 s on 16 vCPUs (AMD EPYC)."]}}